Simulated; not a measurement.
{"film": "amorphous In–Ga–Zn oxide (In:Ga:Zn = 3:1:2)", "defect": "one F in place of an O", "series": "F atoms in place of O in amorphous In–Ga–Zn oxide (In:Ga:Zn = 3:1:2), from site to site", "method": "Plane-wave PAW DFT in our DFT code, at the one k-point (¼, ¼, ¼) and at the film's own fixed lattice. r²SCAN found the structures, with the middle of a smooth cutoff at 330 eV in the searches and then at 540 eV. HSE06, DD-PBE0 and HISS are single points at those structures, at 510 eV. DD-PBE0 has 1/ε∞ = 0.26 of exact exchange, by the film's calculated ε∞, and HISS is a double range-separated hybrid. An even number of electrons was relaxed without spin, and then tested for a lower magnetic state in r²SCAN, but not in the hybrids. \"HSE06, relaxed\" is no single point, but has each structure converged again in HSE06. At each charge DFT relaxed starting structures about the site. Where a first round of those gave a form of the wanted sort, with an even number of electrons, a learned potential proposed more. The lowest form of that sort was taken, which needn't be the lowest in the cell. Where hops were searched, it then settled, step by step, into any lower minimum that it reaches with its charge kept, either over less than 0.2 eV or, if that minimum is no hop away, by a way no higher than its lowest hop. The film wasn't annealed about it. At +1 it's the ion F⁻ at the chosen O's site, or within 2.5 Å of it. At −1, r²SCAN searched for a form that traps two further electrons on metals, of which one lies within 4.2 Å of that site or of the ion. Where there is none, or the level (+1/−1) lies over the conduction edge, it's a shallow donor as far as this search shows, and any such trap is at most metastable. Its starts had the ion at or beside its site, so that form and level are for an ion that has had no time to diffuse away. Parting into a neutral vacancy and a distant ion is often lower, and is estimated apart, where both were calculated. That adds the vacancy's formation energy to that of the added ion that is its cell's lowest in r²SCAN, with no interaction or barrier. Charge 0 wasn't searched, since all three traps of one electron that we tested gave it to the band in a larger cell. A formation energy has the Fermi level at the same method's conduction edge, counts F from ½F₂ and O from ½O₂ at rest, and has Kumagai and Oba's correction for a charge's images. A level (q/q′) is the Fermi level at which those charges' lowest forms tie. Unless they say otherwise, levels are counted from the same method's conduction edge in the perfect cell, with its atoms at rest, so a positive one is in the band. The valence edge is that cell's highest filled level, and a level under it means that the holes would rather be in the band. Two charges' forms may lie at different places, and what is calculated from both then includes the energy of that move. The edges are from a 2×2×2 mesh through Γ. Electrons that spread over more than a quarter of the atoms are the band's, and give no value. Atoms' charges and spins, lengths and harmonic wavenumbers are r²SCAN's, the last with all but the defect's own atoms held. A free energy adds the ideal gases, those atoms' modes and an O₂'s spin states, less the chosen O's three modes for each O of the film that those atoms include or replace, and no other change in the film's vibrations or edges. To see whether the glass itself had relaxed, each of r²SCAN's forms was undone and relaxed, which can miss a gain. A form one hop away wasn't, and may include one. It's the end of a hop that was recorded, and others may end lower. In, Ga and Zn count as bonded to O, F or N within 2.65, 2.35 and 2.5 Å, and to Cl within 0.35 more. Two anions are bonded within 2.1 Å, or 2.3 with Cl. A metal's count of O leaves out an added O₂. Its bond to O is broken or made if it passes that length by 0.15 Å on both sides. Coordinates are in Å from the middle of the defect's anions, or from the O that has most of a lone hole, as are a form's distances to the chosen site and to other forms. The film's change leaves out any atom that is added or taken out, with its bonds.", "film's_making": "The film is modelled by 7 cubic, periodic and stoichiometric cells of 168 atoms, with no surface and no hydrogen of their own. A learned potential cooled each from a melt, at 10 K/ps from 1,900 to 700 K, at no pressure. 1 more of this film's cells was dropped for beginning to crystallise. r²SCAN relaxed the cells to zero pressure, though a cube keeps a shear stress of about 1 GPa, and aged them: it put a vacancy (neutral, and +2) or a proton at each O, or a hydride beside each metal atom, relaxed, undid that and relaxed again, and kept any form that was over 0.04 eV lower with no O–O or metal–metal bond. A wider search can still find lower ones. A sputtered or ALD film isn't made so, and its structure may differ.", "known_errors": "At 30 sites of ten such defects in three compositions, r²SCAN's search was repeated with up to twice the starts and other random shakes. Of their 55 forms, 51 kept their energy within 0.05 eV. The other four differed by 0.3 to 0.5 eV (20 to 35% of r²SCAN's mean gap), two each way, so a search can miss a lower form. The two that fell were among the five traps beside F or Cl, so the level (+1/−1) may well be too high, there by 0.15 eV. In cells four times as large, relaxed again in r²SCAN at the lower cutoff and with no new search, 55 formation energies moved by 0.13 eV, and 39 levels by 0.12 (root mean squares; both about 9% of that gap). Those of charged added O, of two holes and of two trapped electrons moved by up to 0.5. At the same structures, 16 r²SCAN levels differed in VASP by 0.04 eV, and 47 formation energies by 0.08 (root mean squares; 3 and 6% of that gap). From each method's conduction edge, 27 two-electron levels of added O, and of N, F or Cl in an O's place, lay on average 0.60 eV higher in r²SCAN than in the RPA with G₀W₀'s edge, and 0.42 higher in HSE06 (20 and 14% of G₀W₀'s gap). DD-PBE0's and HISS's differed from the RPA's by 2 and 4% of it (root mean squares).", "lab_check": "No energy or level of this defect in an amorphous film was compared with a measurement, so those and their trends with composition are unchecked. In crystals, the enthalpies of making ZnF₂ and GaF₃ from their metals' oxides and F₂, with O₂ given off, were compared with measured ones, at 298 K and with r²SCAN's harmonic modes. HSE06's were 2.5% off (0.05 eV for each F; a root mean square), within our bar of 0.2 eV, r²SCAN's and DD-PBE0's 3%, and HISS's 6%. In crystalline In₂O₃ and ZnO, r²SCAN's search found no form that traps further electrons. That agrees with measured films of In₂O₃ and (Mg,Zn)O, in which F is a shallow donor, though most of their F gives no carrier. HSE06's gap of amorphous InGaZnO₄ is 21% under measured ones, and DD-PBE0's and HISS's are 8 to 9% over.", "cell": {"atoms": "In36 Ga12 Zn24 O96", "side_Å": 13.01, "film's_density_g/cm³": 6.19}, "site": "cell 5, site 86 (In4), an O that was chosen at random, apart from its cell's others", "that_O_in_the_perfect_film": {"its_metals_(and_how_many_O_each_has)": "In at 2.08 Å (5 O), In at 2.16 Å (5 O), In at 2.20 Å (6 O), In at 2.28 Å (6 O)", "Bader_charge_e": -1.29, "electron's_potential_energy_over_the_mean_at_O_eV": -0.43, "atoms_within_3.5_Å_of_it_xyz": "O 0.00 0.00 0.00; In 0.86 -0.29 -1.87; In -0.17 -1.26 1.74; In -1.74 1.33 0.19; In 1.78 1.25 0.67; O -0.01 2.47 1.19; O -1.72 0.29 2.18; O 1.50 0.04 2.41; O 1.86 1.62 -1.44; O -0.94 -2.84 0.61; O 0.08 -2.17 -2.34; O -1.96 1.77 -1.86; O 1.76 -2.81 -0.09; Ga 0.08 -3.27 -0.88"}, "cell's_gap_eV": {"r²SCAN": 1.22, "HSE06": 2.31, "DD-PBE0": 3.1, "HISS": 3.22, "HSE06, relaxed": 2.38}, "calculated_static_permittivity_in_the_correction": 13.9, "charges": [{"charge": "+1", "starting_structures": "26", "it_is": "a fluoride ion", "its_anions": [{"atom": "F", "its_metals_(and_how_many_O_each_has)": "In at 2.12 Å (4 O), In at 2.32 Å (4 O), In at 2.40 Å (5 O), In at 2.43 Å (5 O)", "Bader_charge_e": -0.8}], "from_the_chosen_site_Å": 0.13, "film's_change": {"furthest_move": "Ga by 1.09 Å", "move_over_0.5_Å": "1 Ga", "bonds_broken": "1 Ga–O", "bonds_made": "1 Ga–O"}, "atoms_within_3.5_Å_xyz": "F 0.00 0.00 0.00; In 0.92 -0.16 -1.90; In -0.19 -1.21 1.97; In -1.91 1.40 0.41; In 1.84 1.38 0.80; O -1.48 0.41 2.22; O 0.01 2.53 1.18; O 1.85 1.67 -1.30; O 1.58 -0.03 2.35; O -0.97 -2.67 0.72; O 0.05 -2.00 -2.22; O -1.93 1.80 -1.67; O 1.74 -2.74 0.00; Ga 0.03 -3.15 -0.79", "its_own_atoms'_wavenumbers_cm⁻¹": [423, 248, 186], "formation_energy_eV": {"r²SCAN": -0.92, "HSE06": -0.74, "DD-PBE0": -0.41, "HISS": -0.44, "HSE06, relaxed": -0.72}, "of_which_the_images'_correction_in_r²SCAN_eV": 0.1, "to_add_for_a_free_energy_eV": {"against": "1 bar of F₂ and 0.2 bar of O₂", "100 °C": -0.07, "250 °C": -0.1, "400 °C": -0.13}}, {"charge": "−1", "starting_structures": "41, of which 29 shared their charge with a band, or had no bond to hold it", "it_is": "a fluoride ion, with two electrons trapped near it", "its_anions": [{"atom": "F", "its_metals_(and_how_many_O_each_has)": "In at 2.16 Å (4 O), In at 2.26 Å (4 O), In at 2.39 Å (5 O)", "Bader_charge_e": -0.81}], "trapped_electrons": {"of_the_highest_filled_level": "In with 5 O has 18% (and gains 0.58 e), In with 4 O has 16% (and gains 0.45 e)", "closest_of_those_metals": "In–In at 2.90 Å, against 3.69 in the perfect film"}, "from_the_chosen_site_Å": 1.56, "film's_change": {"furthest_move": "O by 0.88 Å", "move_over_0.5_Å": "1 O and 1 In", "bonds_made": "1 In–O and 1 Zn–O"}, "atoms_within_3.5_Å_xyz": "F 0.00 0.00 0.00; In -1.39 -0.29 1.62; In -0.91 0.90 -1.86; In 0.76 2.22 0.46; O 0.24 1.18 2.27; O 2.52 0.97 -0.20; O -2.06 -1.84 0.37; O 0.68 -2.65 -0.54; Ga -1.09 -2.35 -1.15; O 1.41 -0.11 -2.52; O -1.26 -1.09 -2.46; In 2.56 -1.18 -1.19; O 0.54 2.61 -1.62; Zn 1.40 -2.57 1.25; Zn 2.20 1.62 -2.11", "its_own_atoms'_wavenumbers_cm⁻¹": [348, 280, 228], "trapped_electrons'_Kohn–Sham_level_from_the_conduction_edge_eV": {"r²SCAN": -0.22, "HSE06": -0.77, "DD-PBE0": -1.49, "HISS": -1.27, "HSE06, relaxed": -1.01}, "formation_energy_eV": {"r²SCAN": 0.86, "HSE06": 0.68, "DD-PBE0": 0.35, "HISS": 0.46, "HSE06, relaxed": 0.62}, "of_which_the_images'_correction_in_r²SCAN_eV": 0.09, "to_add_for_a_free_energy_eV": {"against": "1 bar of F₂ and 0.2 bar of O₂", "100 °C": -0.06}}], "between_the_charges'_forms_in_r²SCAN_Å": {"+1 and −1": 1.5}, "levels_from_the_conduction_edge_eV": {"(+1/−1)": {"r²SCAN": 0.89, "HSE06": 0.71, "DD-PBE0": 0.38, "HISS": 0.45, "HSE06, relaxed": 0.67}}, "stablest_of_these_charges_at_the_conduction_edge,_before_any_hop": {"r²SCAN": "+1", "HSE06": "+1", "DD-PBE0": "+1", "HISS": "+1", "HSE06, relaxed": "+1"}, "those_methods_agree_on_it": true, "formation_energy_of_this_site's_bare_vacancy,_before_any_settling_elsewhere,_by_charge_eV": {"+2": {"r²SCAN": 3.83, "HSE06": 4.09, "DD-PBE0": 4.81, "HISS": 5.27, "HSE06, relaxed": 4.11}, "0": {"r²SCAN": 3.66, "HSE06": 3.41, "DD-PBE0": 3.45, "HISS": 3.87, "HSE06, relaxed": 3.4}}, "energy_of_filling_it_from_½F₂,_with_electrons_at_the_conduction_edge_eV": {"from charge 0 to +1": {"r²SCAN": -4.58, "HSE06": -4.16, "DD-PBE0": -3.87, "HISS": -4.31, "HSE06, relaxed": -4.12}, "from charge +2 to +1": {"r²SCAN": -4.75, "HSE06": -4.84, "DD-PBE0": -5.23, "HISS": -5.71, "HSE06, relaxed": -4.83}}, "if_it_parts_into_that_vacancy_and_a_distant_ion": {"added_ions_compared_in_this_cell": 2, "formation_energy_of_the_lowest_at_−1_eV": {"r²SCAN": -3.39, "HSE06": -3.22, "DD-PBE0": -3.6, "HISS": -3.89, "HSE06, relaxed": -3.26}, "its_sum_with_the_neutral_vacancy's_eV": {"r²SCAN": 0.27, "HSE06": 0.19, "DD-PBE0": -0.14, "HISS": -0.02, "HSE06, relaxed": 0.14}, "that_sum_over_the_searched_form_at_−1_eV": {"r²SCAN": -0.58, "HSE06": -0.49, "DD-PBE0": -0.49, "HISS": -0.48, "HSE06, relaxed": -0.48}, "level_(+1/−1)_with_that_sum,_from_the_conduction_edge_eV": {"r²SCAN": 0.6, "HSE06": 0.47, "DD-PBE0": 0.13, "HISS": 0.21, "HSE06, relaxed": 0.43}}, "notes": ["At charge +1, this is the form into which it settled while its hops were searched, 0.09 eV under the first search's lowest in r²SCAN. ", "At charge −1, in r²SCAN, the highest filled level lies over the conduction edge or within 0.3 eV of it, so in a larger cell the band may take its electrons.", "In r²SCAN, HSE06, DD-PBE0, HISS and relaxed HSE06 it's a shallow donor here, unless the ion can leave its site behind, and this form at −1 is at most metastable."], "note_on_the_runs": "A run of rough relaxations has up to four, with the time of all and the steps of the longest.", "run_times": ["rough r²SCAN relaxations of a search, in our DFT code, 29 runs (168 atoms): 88 to 1,789 s each on 4 vCPUs (AMD EPYC, AMD EPYC 9755, Intel Xeon).", "relaxations with a learned potential, and not DFT (168 atoms): 7 s on one shared H100.", "r²SCAN relaxation and single point, in our DFT code, 4 runs (168 atoms): 173 to 641 s each on 8 vCPUs (AMD EPYC, Intel Xeon).", "single points in HSE06, DD-PBE0, HISS, with the search for lower states, in our DFT code, 3 runs (168 atoms): 40 to 44 s each on one H100.", "HSE06 relaxation and single point, in our DFT code, 3 runs (168 atoms): 23 to 30 s each on one H100.", "r²SCAN force constants by finite differences, in our DFT code, 4 runs (168 atoms): 194 to 596 s each on 8 vCPUs (AMD EPYC, Intel Xeon).", "the molecule F₂ in each method, with its modes, in our DFT code (2 atoms): 148 s on 8 vCPUs (AMD EPYC).", "the molecule O₂ in each method, in our DFT code (2 atoms): 46 s on one H200.", "rough r²SCAN relaxations of a search, in our DFT code (168 atoms): 72 s on 8 vCPUs (AMD EPYC).", "single points in HSE06, DD-PBE0, HISS, with the search for lower states, in our DFT code (168 atoms): 47 s on one H200.", "HSE06 relaxation and single point, in our DFT code (168 atoms): 25 s on one H200.", "single points in r²SCAN, HSE06, DD-PBE0, HISS, with the search for lower states, in our DFT code (168 atoms): 123 s on one H200.", "single points in HSE06, with the search for lower states, in our DFT code (168 atoms): 37 s on one H200."]}